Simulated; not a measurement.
{"formula": "AgCoO2", "space_group": "P6_3/mmc", "property": "point defect", "of": {"defect": "Sr on Ag's site", "site": ["Ag", "2a", 0, 0, 0]}, "method": {"name": "HSE06 supercell at one k-point, with the atoms held where r²SCAN left them after a search in PBEsol, and corrected for its size", "program": "VASP 6.6.1, with our DFT code for the band gap and the permittivities, and pydefect 0.10.1 for the correction"}, "notes": ["Only the nearest neighbours are listed, so longer bonds may be left out. The host's Co may turn high-spin beside a defect, which wasn't sought, so lower states may have been missed.", "HSE06 may make the gap of a non-magnetic compound of Co far too wide, as it does pyrite's by over 1 eV, so levels may lie nearer one edge or both than is given.", "The remaining notes are on the crystal's structure and ground state.", "r²SCAN puts Cu's and Ag's filled d levels too high, so such a compound's gap is typically 0.8 to 1.5 eV too narrow, and can close."], "caution": "Some of these results are doubtful; see the notes after them.", "values": {"host_band_gap_eV": 2.76, "stable_charges": null, "transition_levels": [{"charges": "+1/0", "above_valence_band_eV": null, "below_conduction_band_eV": null}]}, "structure": {"cell": {"a": 2.859, "c": 24.565}, "sites": [["Ag", "2a", 0, 0, 0], ["Ag", "2c", "1/3", "2/3", 0.25], ["Co", "4f", "1/3", "2/3", 0.625], ["O", "4e", 0, 0, 0.0861], ["O", "4f", "1/3", "2/3", 0.1639]], "relaxed_in": "r²SCAN", "starting_structure": "a calculated one from the Materials Project"}, "ground_state": {"method": "r²SCAN", "program": "our DFT code", "energy_above_hull_meV_per_atom": 0, "magnetic_order": "none"}, "notes_on_the_results": {"notes": ["Charges from +1 to −1 were calculated, in a supercell of 144 atoms whose images lie 8.6 Å apart. There, at one mean-value k-point, away from Γ, VASP relaxed eight defect structures with PBEsol, and then, with r²SCAN, the best at each charge that the defect held. A relaxation stops, often at its first step in the second functional, once it is predicted to gain under 4 meV more in the first or 8 meV in the second, and that gain is counted. One that runs out of steps may have up to 50 meV left. The size correction (after Kumagai and Oba) uses a static permittivity of 11.2 to 13.1 by axis. Of two sites it is on the one that is lowest at a charge of +1, by 0.01 eV in PBEsol. Its other charges were started only there, and on another site its levels may differ.", "VASP then ran HSE06 on two of the defect's structures and on the perfect cell, with the atoms held. Those are the states that were stable in r²SCAN or might become so, and the hybrid hasn't tested any other charge. The valence-band top is the perfect cell's highest level, moved by r²SCAN's step from its k-point to the true top, and the gap of 2.8 eV is HSE06's by our DFT code.", "The study in r²SCAN has these doubts. At a charge of 0 no state was found that holds the electron tightly, but it may well trap itself on Co, so that charge's energy and levels aren't settled. The hybrid ran only on its structures, so a level beside a charge of 0 isn't settled here either.", "A carrier is widely spread in the hybrid. In so small a cell its exchange with itself and the size correction then make its level too deep, so that isn't settled.", "As the Fermi level rises through the gap, the defect's charge seems to go from +1 to 0. (+1/0) isn't settled, and came out 2.55 eV above the valence-band top and 0.21 eV below the conduction-band bottom. No negative state was found to be stable in the gap.", "Counting from the valence-band top, the study from r²SCAN's energies, in the same gap, has (+1/0) shallow, about 0.055 eV from the conduction-band bottom by a hydrogen-like model. Not all of that study's levels are settled.", "At a charge of +1, it has 2 O at 2.25 Å, where Ag had 2 O at 2.12 Å. At a charge of 0, with one unpaired electron, it has 2 O at 2.25 Å, where Ag had 2 O at 2.12 Å.", "At a charge of 0 a carrier has a wide orbital, which in so small a cell gains up to 0.08 eV too much by exchange with itself, so it may be bound that much less.", "At a charge of −1 the extra electrons spread widely from each of the search's usual starting structures that settled in PBEsol, whose conduction band lies too low. So two distorted starting structures were relaxed again at a k-point where that band lies 0.44 eV higher. None gave a settled structure with those electrons localised in the gap. A DX centre isn't ruled out."], "on_the_method": {"known_error": "Twenty donors' levels were 0.13 eV from measured ones on average, but the eight deeper than 0.1 eV were 0.3 off and the worst 1.2."}}, "run_times": {"this_property": ["Our DFT code, r²SCAN single point (16 atoms, 64 k-points): 5 s on 4 vCPUs (AMD EPYC).", "Our DFT code, HSE06 single point with band energies (16 atoms, 200 k-points, bands at 4 k-points): 2.2 min on 16 vCPUs (Intel Xeon).", "Our DFT code, r²SCAN single point with band energies (16 atoms, 200 k-points, bands at 4 k-points): 9 s on 4 vCPUs (AMD EPYC).", "Our DFT code, r²SCAN DFPT Γ-point phonons, permittivity and Born charges with their ground state (16 atoms, 242 k-points, further k-points of its own for the field's response): 3.3 min on 16 vCPUs (Intel Xeon).", "pydefect, finite-size charge corrections, 9 runs: 2 to 3 s each on 4 vCPUs, summing to 19 s.", "Its runs, timed or not, include those on the perfect crystal, and the semilocal search for the defect's structures."]}}